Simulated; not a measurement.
{"property": "capture of carriers at a defect's level", "host": "diamond", "formula": "C", "space_group": "Fd-3m", "defect": "Be on a site of C next to Be on a site of C", "symbol": "Be_C–Be_C", "level": "(0/-1)", "series": ["Capture at the levels of Be_C–Be_C in diamond", "Capture at the (0/-1) level of Be_C in diamond, alone and with a neighbouring defect"], "method": "Every value is calculated by DFT, and not measured, in our plane-wave PAW DFT code. Each is under its method's name: the screened hybrid HSE06; DD-r²SCAN, which is r²SCAN with a share of 1/ε∞ = 0.173 of unscreened exact exchange; the middle-range hybrid HISS; or plain r²SCAN, whose gap is too narrow. The cell has 216 sites, on r²SCAN's lattice, with a shifted 2×2×2 k-mesh and smooth cutoffs centred on 390 eV (HSE06, DD-r²SCAN, HISS and r²SCAN). Each charge's start came from a search of many sites, shapes and spins in r²SCAN and HSE06, on an earlier build. HSE06 relaxed those starts. To find two states that a downhill path joins, one charge's structure is then given the other charge and relaxed. Each method relaxed both states at those spins, and followed each along the line through the minima, with closed shells kept unpolarised. Lower electronic states were searched for at both minima's structures, and not at the other points. The points take a looser SCF tolerance than the default, which moved a test's energy by under 0.2 meV. Where the carrier leaves its orbital on the defect, the difference of the two curves is extended as a straight line. Levels have Kumagai and Oba's correction (Phys. Rev. B 89, 195205), and count from that method's own band edges. Cross-sections follow Alkauskas, Yan and Van de Walle (Phys. Rev. B 90, 075202), on each method's anharmonic curves. All take HSE06's electron–phonon coupling with the bands within 26 meV of the edge, uncorrected for the cell's charge, and a point charge's Sommerfeld factor at HSE06's harmonic mean mass. That analysis is by our own code. There is no spin–orbit coupling, dispersion term, vibrational entropy or narrowing of the gap by vibrations.", "lab_check": {"result": "This kind missed most of the marks that were set before it was compared with measurements. Only its levels passed. The figures are HSE06's, mostly for Si, Ge and GaN, and no gate oxide or silicon nitride was checked.", "levels": "Passed in HSE06 and DD-r²SCAN, and missed in the other two. 55 of 57 were found, and missed by 0.13 eV on average (10% of the gap), and by up to 0.67. DD-r²SCAN's missed by 0.13, HISS's by 0.18 and r²SCAN's by 0.28. Differences within a host missed by 0.14 eV, which is 90% of their mean size, though those over 0.2 eV had the right sign in 93% of pairs. The only three in oxides (Ga₂O₃ and ZnO) were all about 0.4 eV too shallow (34 to 71% of their depth). HSE06's gaps of GaN and AlN are 8% too narrow, and the other hybrids' 5 to 16% too wide. Oxides' gaps may be further off.", "relaxation_energies": "Missed. 20 were too large by 0.17 eV on average (53% of the measured mean), as an offset and not a factor, and the other hybrids' were larger still. In GaN about 0.07 eV of that comes from how the measured ones are defined. Changes within a host were good to 28%, and those over 0.1 eV had the right sign in 96% of pairs. Ten phonon energies were 37% too low, largely as they leave out the ions beyond the cell.", "light": "Missed. All 16 energies were too low, by 0.45 eV on average (17%; DD-r²SCAN's missed by 12% and HISS's by 11%) and by up to 1.3 in ZnO, though changes over 0.2 eV within a host all had the right sign. Ten widths in GaN were within 11% on average, but their order was unreliable.", "cross_sections": "Missed badly. 30 of 44 got a value. The 16 that release under three times their relaxation energy were off by a median factor of 10, and by up to 10⁵. The other 14 were off by a median factor of about 6,000, and by up to 10¹⁰ or more, nearly all too low, as were all 7 at attractive centres.", "barriers": "Missed. The cross-sections' own had a value for only 11, which missed by 0.02 eV on average, or as much as their size. Of the 16 classical barriers on the curves, 8 were under 0.1 eV, and the rest were 0.12 to 2.3 eV. So a high barrier or a small cross-section here doesn't show that the real capture is slow."}, "known_error": "A random sample, of 69 levels of 25 defects, was repeated in HSE06 in a cell about twice as large, at one k-point. In gaps over 2 eV the levels moved by 0.3% of the gap on average, the relaxation energies by 1.5% of their mean and the barriers by 5% of theirs. In narrower gaps those were 1.3%, 7% and 27%, the last mostly in a few cases. Cross-sections typically moved under twofold, but at worst by over 10⁵ (in Ge). By the later, fuller set of those repeats, about one in nine distances between the minima, and one in seven Huang–Rhys factors, moved by 10% or more. Searching 26 crossings in all coordinates changed their barriers by about 20% of their mean, and lowered 5 by over 0.1 eV. In a small cell, VASP's HSE06 repeated 172 sums of the two relaxation energies to 0.3% of their mean in the wider gaps, and to 0.5% in the narrower. In one more it ended in another electronic state, and was 55% higher. A barrier that rests on an extended curve is rough. Searching 61 defects again, with three times the random moves, found a lower state at 7 of their 183 stable charges (4%).", "definitions": "Q is the mass-weighted distance along the straight line from the higher charge's minimum (x = 0) to the lower's (x = 1). A charge's relaxation energy is its energy at the other's structure above its own minimum. Its phonon energy is from the cell's curvature along Q about that minimum, and its Huang–Rhys factor counts the phonons in its relaxation. A barrier on the curves is the least classical energy at which the two states meet, with the carrier at its band's edge. Tunnelling or a crossing off the line can make a real activation energy far lower, and a repulsive centre's field adds to it. Marcus's is (released − λ)²/4λ, for the mean relaxation energy λ, where the two are within twofold. A capture is inverted if it releases more than the final charge's relaxation energy. Light's energies are vertical ones, between the level and that band's edge. They're given where they lie in the gap and both charges keep the carrier on the defect, and don't show that it glows. A width is at half height, for a Gaussian. It takes one vibration along the line for all those in the cell, and so is narrower than they would give wherever soft and stiff ones both take part. A cross-section is for direct capture by many phonons alone, into one final structure, and is the coefficient over √(3kT/m), with the density-of-states mass. It leaves out capture through excited or hydrogen-like states, other vibrations, Auger capture and light, so a real one can be far larger. The carrier is taken to be in its band, though many oxides trap holes by themselves. A host's atom between the sites, with an empty site beside it, has sometimes just swung aside by about 1 Å, with its bonds whole. A small v is a vacancy.", "notes_with_values_in_HSE06_unless_they_name_another_method": ["Some of these results are doubtful; see the notes after them."], "band_gap_eV": {"HSE06": 5.29, "DD-r²SCAN": 5.59, "HISS": 6.02, "r²SCAN": 4.36}, "level_above_valence_band_eV": {"HSE06": 1.19, "DD-r²SCAN": 1.31, "HISS": 1.39, "r²SCAN": 0.81}, "distance_between_the_minima_u½Å": {"HSE06": 1.16, "DD-r²SCAN": 1.19, "HISS": 1.3, "r²SCAN": 1.08}, "longest_move_of_an_atom_Å": {"HSE06": 0.31, "DD-r²SCAN": 0.32, "HISS": 0.36, "r²SCAN": 0.28}, "states": [{"charge": 0, "net_spin_μB": 2, "structure_in_HSE06": "One Be lies 0.69 Å from a 4-fold site of C, with 6 C at 1.60 to 2.01 Å and 1 Be at 1.84 Å. One Be lies 0.40 Å from a 4-fold site of C, with 6 C at 1.81 to 2.27 Å and 1 Be at 1.84 Å. Those two atoms are 1.84 Å apart.", "relaxation_energy_eV": {"HSE06": 0.35, "DD-r²SCAN": 0.36, "HISS": 0.48, "r²SCAN": 0.23}, "phonon_energy_meV": {"HSE06": 49, "DD-r²SCAN": 49, "HISS": 51, "r²SCAN": 45}, "Huang_Rhys_factor": {"HSE06": 7.1, "DD-r²SCAN": 7.4, "HISS": 9.6, "r²SCAN": 5.2}}, {"charge": -1, "net_spin_μB": 1, "structure_in_HSE06": "One Be lies 0.49 Å from a 4-fold site of C, with 3 C at 1.58 to 1.60 Å and 1 Be at 1.93 Å. One Be lies on a 4-fold site of C, with 3 C at 1.64 to 1.77 Å and 1 Be at 1.93 Å. Those two atoms are 1.93 Å apart.", "relaxation_energy_eV": {"HSE06": 0.51, "DD-r²SCAN": 0.55, "HISS": 0.72, "r²SCAN": 0.31}, "phonon_energy_meV": {"HSE06": 55, "DD-r²SCAN": 56, "HISS": 61, "r²SCAN": 45}, "Huang_Rhys_factor": {"HSE06": 9.3, "DD-r²SCAN": 9.8, "HISS": 12.0, "r²SCAN": 6.9}}], "electron_capture": {"reaction": "Be_C–Be_C(0) + e⁻ → Be_C–Be_C(-1)", "centre": "neutral", "energy_released_eV": {"HSE06": 4.1, "DD-r²SCAN": 4.28, "HISS": 4.63, "r²SCAN": 3.55}, "barrier_rests_on_an_extended_curve_in": "HSE06, DD-r²SCAN, HISS and r²SCAN", "barrier_on_the_curves_eV": {"HSE06": "over 2.5", "DD-r²SCAN": "over 2.5", "HISS": "over 2.5", "r²SCAN": "over 2.5"}, "Marcus's_barrier_eV": {"HSE06": "over 2.5", "DD-r²SCAN": "over 2.5", "HISS": "over 2.5", "r²SCAN": "over 2.5"}, "emitted_light_eV": {"HSE06": 3.59, "DD-r²SCAN": 3.73, "HISS": 3.91, "r²SCAN": 3.24}, "its_width_at_0_K_eV": {"HSE06": 0.42, "DD-r²SCAN": 0.44, "HISS": 0.51, "r²SCAN": 0.27}, "absorbed_light_that_frees_the_carrier_eV": {"HSE06": 4.45, "DD-r²SCAN": 4.64, "HISS": 5.11, "r²SCAN": 3.78}, "doubts_on_the_cross_section": "In HSE06 the capture releases over three times its relaxation energy, where one vibration gives far too little, and other routes usually take over.", "direct_multiphonon_cross_section_at_300_K_cm²": {"HSE06": "under 1e-24", "DD-r²SCAN": "under 1e-24", "HISS": "under 1e-24", "r²SCAN": "under 1e-24"}, "in_HSE06": {"coupling_eV_per_u½Å": 0.0087, "coupling_taken_at": "Be_C–Be_C(-1)", "Sommerfeld_factor_at_300_K": 1.0}}, "hole_capture": {"reaction": "Be_C–Be_C(-1) + h⁺ → Be_C–Be_C(0)", "centre": "attractive", "energy_released_eV": {"HSE06": 1.19, "DD-r²SCAN": 1.31, "HISS": 1.39, "r²SCAN": 0.81}, "barrier_on_the_curves_eV": {"HSE06": "not found, as the level stops moving", "DD-r²SCAN": "not found, as the level stops moving", "HISS": "not found, as the level stops moving", "r²SCAN": "not found, as the level stops moving"}, "Marcus's_barrier_eV": {"HSE06": 0.34, "DD-r²SCAN": 0.4, "HISS": 0.26, "r²SCAN": 0.27}, "emitted_light_eV": {"HSE06": 0.84, "DD-r²SCAN": 0.95, "HISS": 0.91, "r²SCAN": 0.58}, "its_width_at_0_K_eV": {"HSE06": 0.25, "DD-r²SCAN": 0.24, "HISS": 0.28, "r²SCAN": 0.19}, "absorbed_light_that_frees_the_carrier_eV": {"HSE06": 1.7, "DD-r²SCAN": 1.86, "HISS": 2.11, "r²SCAN": 1.12}, "no_cross_section": "The curves give none."}, "agreement_between_methods": {"the_level_lies": {"in the gap's lower half": "HSE06, DD-r²SCAN, HISS and r²SCAN"}, "the_electron's_capture_is": {"inverted": "HSE06, DD-r²SCAN, HISS and r²SCAN"}, "the_hole's_capture_is": {"inverted": "HSE06, DD-r²SCAN, HISS and r²SCAN"}, "range_of_λ_among_the_hybrids_as_percent_of_its_mean": 35}, "atoms_in_HSE06": {"orbital_that_takes_the_carrier": "By Löwdin's projections at x = 0.5 and one k-point, which can make like atoms differ, it has 23% on C4 (mostly p), 23% on C5 (mostly p), 6% on C2 (mostly p) and 6% on C1 (mostly p), and 11% on the half of the atoms that is furthest from the defect.", "bonds_and_near_distances_that_change_most_Å_from_0_to_-1": ["C4–Be2 1.808 → 1.643", "C5–Be2 1.808 → 1.644", "C8–Be1 2.012 → 2.159", "C7–Be1 2.012 → 2.151", "C9–Be1 2.012 → 2.151", "Be1–Be2 1.836 → 1.935"], "columns": "atom | place at x = 0, in Å from the defect's middle | move to x = 1, in Å | moments at x = 0 and 1, in μB", "nearest_atoms": ["Be1 | -0.53 0.53 -0.53 | 0.10 -0.13 0.13 | 0.03 0.01", "Be2 | 0.53 -0.53 0.53 | 0.24 -0.14 0.14 | 0.12 0.06", "C1 | -1.05 -0.89 -1.05 | -0.01 0.01 -0.02 | 0.06 0.02", "C2 | -1.05 1.05 0.89 | -0.01 0.02 -0.01 | 0.06 0.02", "C3 | 0.89 1.05 -1.05 | -0.01 0.00 0.00 | 0.06 0.05", "C4 | 1.70 -1.70 -0.21 | -0.02 -0.02 -0.01 | 0.29 0.07", "C5 | 1.70 0.21 1.70 | -0.02 0.01 0.02 | 0.29 0.07", "C6 | -0.21 -1.70 1.70 | -0.01 -0.01 0.01 | 0.29 0.28", "C7 | -1.92 0.10 -1.92 | 0.00 0.00 0.00 | 0.01 0.00", "C8 | -0.10 1.92 -1.92 | 0.00 -0.01 0.01 | 0.01 0.01", "C9 | -1.92 1.92 -0.10 | 0.00 0.00 0.00 | 0.01 0.00"]}, "curves_in_HSE06": {"columns": "x | Q in u½Å | the cell's energy in eV above its own minimum, of Be_C–Be_C(0) | of Be_C–Be_C(-1). Brackets mark a point that the curve leaves out, as one charge's electrons are changing their state there or before it, and a dash one that wasn't obtained.", "points": ["-2.49 | -2.89 | 2.674 | –", "-1.90 | -2.21 | 1.442 | –", "-1.25 | -1.45 | 0.600 | (1.888)", "-0.60 | -0.70 | 0.142 | 1.274", "0.00 | 0.00 | 0.000 | 0.507", "0.25 | 0.29 | 0.024 | 0.286", "0.50 | 0.58 | 0.094 | 0.126", "0.75 | 0.87 | 0.206 | 0.031", "1.00 | 1.16 | 0.349 | 0.000", "1.53 | 1.78 | 0.708 | 0.126", "2.18 | 2.53 | 1.175 | 0.541", "3.03 | 3.53 | (1.771) | 1.314", "4.00 | 4.65 | – | 2.548"]}, "host_crystal": {"primitive_cell_Å": ["0.0000 1.7799 -1.7799", "-1.7799 -1.7799 0.0000", "0.0000 1.7799 1.7799"], "supercell_matrix": [[-3, 0, 3], [-3, 0, -3], [-3, -6, -3]], "nearest_image_Å": 10.7, "means_over_directions_in_r²SCAN": {"optical_permittivity": 5.78, "static_permittivity": 5.78}, "masses_of_one_band_and_valley_in_HSE06": {"electron": {"density_of_states": 0.48, "harmonic_mean": 0.37}, "hole": {"density_of_states": 0.61, "harmonic_mean": 0.33}}}, "notes_on_the_results": {"notes_with_values_in_HSE06_unless_they_name_another_method": ["In HSE06, DD-r²SCAN, HISS and r²SCAN the level stops moving along the line before it reaches the valence band. An excited state, which an extended curve may follow, or other motions could still take it there, so this doesn't show that holes are captured slowly.", "In HSE06 and DD-r²SCAN the carrier moves to other atoms on the way to the valence band, and the curves follow it. Its first orbital might still reach the band."]}, "run_times": ["HSE06 relaxation and search for lower electronic states in our DFT code, 3 runs (216 atoms): 25 to 48 s each on one H100.", "HSE06 in our DFT code: both charges' relaxations, the points of both curves, and the searches for lower electronic states (216 atoms): 255 s on one H100.", "HSE06 relaxation of the perfect supercell, and band edges in the primitive cell, in our DFT code (216 atoms): 9 s on one H200.", "HSE06 electron–phonon couplings with the band edges in our DFT code (216 atoms): 133 s on one H100.", "DD-r²SCAN in our DFT code: both charges' relaxations, the points of both curves, and the searches for lower electronic states (216 atoms): 296 s on one H100.", "DD-r²SCAN relaxation of the perfect supercell, and band edges in the primitive cell, in our DFT code (216 atoms): 15 s on one H200.", "HISS in our DFT code: both charges' relaxations, the points of both curves, and the searches for lower electronic states (216 atoms): 363 s on one H100.", "HISS relaxation of the perfect supercell, and band edges in the primitive cell, in our DFT code (216 atoms): 27 s on one H200.", "r²SCAN in our DFT code: both charges' relaxations, the points of both curves, and the searches for lower electronic states (216 atoms): 1,426 s on 32 vCPUs (AMD EPYC 9755).", "r²SCAN relaxation of the perfect supercell, and band edges in the primitive cell, in our DFT code (216 atoms): 27 s on 32 vCPUs (Intel Xeon)."]}